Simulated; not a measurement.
{"formula": "Tl4Ce3YS8", "space_group": "R-3m", "property": "electric field gradients and quadrupole couplings", "method": {"name": "r²SCAN+rVV10", "program": "dft", "known_error": "In our tests on 74 crystals, none a known magnet or with a U, 83 quadrupole couplings lay typically 10% from the measured ones, but small ones can be far off, and in four salts with nearly degenerate d orbitals Fe's Mössbauer splittings were mostly 1.6 to 3 times too large."}, "notes": ["The gradients are for atoms at rest. Vzz is the tensor's principal value of largest size. A coupling is the size of eQVzz/h, for the isotope's tabulated quadrupole moment Q (Stone, IAEA, INDC(NDS)-0833, 2021). A site's number counts its element's sites in the structure's order.", "Spin–orbit coupling is left out, which can move the gradients at and beside Tl and Ce. In our tests it moved some heavy elements' by next to nothing, and Bi's in Bi₂Se₃ by over half.", "We haven't compared a gradient at Tl1 and Tl2 with measurement, so the known error doesn't cover it.", "The gradients are those of the magnetic state, whose order, uneven filling of the orbitals or slight distortion can give a site a gradient or an asymmetry that the structure's symmetry forbids. Where it makes a site's atoms differ, the largest is given. An NQR line leaves out the hyperfine field of that order, which would split it.", "The remaining notes are on the crystal's structure and ground state.", "r²SCAN leaves the 4f electron of trivalent Ce at the Fermi level, which can make an insulator a metal. A partly filled 4f shell has several states in r²SCAN, and a calculation can end in one that is up to 0.1 eV per atom above the lowest.", "With spin–orbit coupling a gap in r²SCAN+rVV10 is usually too narrow, so it needn't be nearer the real one than the gap without.", "r²SCAN+rVV10 can choose the wrong magnetic order, or give one to a crystal that really has none."], "caution": "Some of these results are doubtful; see the notes after them.", "structure": {"cell": {"a": 8.291, "c": 22.204}, "sites": [["Tl", "3a", 0, 0, 0], ["Tl", "9e", 0.5, 0, 0], ["Ce", "9d", 0.5, 0, 0.5], ["Y", "3b", 0, 0, 0.5], ["S", "6c", 0, 0, 0.2359], ["S", "18h", 0.1622, 0.8378, 0.5679]], "relaxed_in": "r²SCAN+rVV10", "starting_structure": "a calculated one from the Alexandria database"}, "values": {"sites": {"Tl1": {"Vzz_1e21_V_per_m2": -5.48, "asymmetry": 0.0}, "Tl2": {"Vzz_1e21_V_per_m2": -6.43, "asymmetry": 0.03}, "Ce": {"Vzz_1e21_V_per_m2": null}, "Y": {"Vzz_1e21_V_per_m2": 1.82, "asymmetry": 0.0}, "S1": {"Vzz_1e21_V_per_m2": 1.57, "asymmetry": 0.0, "Vzz_axis": "along c", "isotope": "33S", "quadrupole_coupling_size_MHz": 2.63, "highest_NQR_line_MHz": 1.32}, "S2": {"Vzz_1e21_V_per_m2": 1.32, "asymmetry": 0.84, "Vzz_axis": "at 34° to its shortest bond (to Y)", "isotope": "33S", "quadrupole_coupling_size_MHz": 2.21, "highest_NQR_line_MHz": 1.23}}}, "ground_state": {"method": "r²SCAN+rVV10", "program": "dft", "energy_above_hull_meV_per_atom": 4, "magnetic_order": "ferromagnetic", "kind_of_order_is_decided_in_this_method": false}, "notes_on_the_results": {"notes": ["In 10²¹ V/m², Vzz comes out as +4.68 (asymmetry 0.20) at Ce. That isn't given as a value, since the f shell may be partly filled, and this calculation can't be relied on for which of its orbitals are filled.", "By Löwdin's projections, S1's p orbital along the axis of Vzz holds 1.54 electrons, and the two across it 1.57 each on average; S2's p orbital along the axis of Vzz holds 1.57 electrons, and the two across it 1.58 each on average. These counts move charge from anions to cations, so they compare only between sites with like neighbours, and to about 0.03 electron. In our tests an imbalance of under 0.2 electron followed the gradient poorly.", "Where the asymmetry is near 1, Vzz's sign and axis say little.", "The remaining notes are on the crystal's structure and ground state.", "The magnetic order is undecided, since the lowest states are too close to rank with confidence.", "Beside the open 4f shell of trivalent Ce, the gap in r²SCAN+rVV10 usually opens at the 4f levels, and one of this size was typically a third of HSE06's in our tests."]}, "run_times": {"this_property": ["r²SCAN+rVV10 single point with electric field gradients (16 atoms, 98 k-points, spin-polarised): 1.7 min on 16 vCPUs (Intel Xeon).", "r²SCAN+rVV10 single point (16 atoms, 98 k-points, spin-polarised): 1.9 min on 16 vCPUs (Intel Xeon).", "Together these used 58 vCPU-minutes."]}}